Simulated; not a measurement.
{"formula": "Cs2CoPd2Se4", "space_group": "Fmmm", "property": "electric field gradients and quadrupole couplings", "method": {"name": "r²SCAN+rVV10", "program": "dft", "known_error": "In our tests on 74 crystals, none a known magnet or with a U, 83 quadrupole couplings lay typically 10% from the measured ones, but small ones can be far off, and in four salts with nearly degenerate d orbitals Fe's Mössbauer splittings were mostly 1.6 to 3 times too large."}, "notes": ["The gradients are for atoms at rest. Vzz is the tensor's principal value of largest size. A coupling is the size of eQVzz/h, for the isotope's tabulated quadrupole moment Q (Stone, IAEA, INDC(NDS)-0833, 2021).", "The remaining notes are on the crystal's structure and ground state.", "r²SCAN's large moments can open a gap in a chalcogenide or pnictide of Fe, Co or Ni that is really a metal, as FeSe is, though a real gap may also be over twice as wide.", "r²SCAN+rVV10 can choose the wrong magnetic order, or give one to a crystal that really has none."], "caution": "Some of these results are doubtful; see the notes after them.", "values": {"sites": {"Cs": {"Vzz_1e21_V_per_m2": -5.9, "asymmetry": 0.33, "isotope": "133Cs", "quadrupole_coupling_size_MHz": 0.49, "highest_NQR_line_MHz": 0.104}, "Co": {"Vzz_1e21_V_per_m2": 11.3, "asymmetry": 0.67, "Vzz_axis": "at 51° to its shortest bond (to Se)", "isotope": "59Co", "quadrupole_coupling_size_MHz": 115, "highest_NQR_line_MHz": 23.5}, "Pd": {"Vzz_1e21_V_per_m2": null}, "Se": {"Vzz_1e21_V_per_m2": -8.33, "asymmetry": 0.69}}}, "structure": {"cell": {"a": 6.517, "b": 10.671, "c": 14.445}, "sites": [["Cs", "8i", 0, 0, 0.3435], ["Co", "4a", 0, 0, 0], ["Pd", "8e", 0.25, 0.25, 0], ["Se", "16m", 0, 0.1614, 0.1106]], "relaxed_in": "r²SCAN+rVV10", "starting_structure": "a calculated one, made by putting other elements into a structure from the Materials Project or the Crystallography Open Database and relaxing it with the learned potential PET-OMat"}, "ground_state": {"method": "r²SCAN+rVV10", "program": "dft", "energy_above_hull_meV_per_atom": 30, "magnetic_order": "antiferromagnetic"}, "notes_on_the_results": {"notes": ["In 10²¹ V/m², Vzz comes out as −5.12 (asymmetry 0.97) at Pd. That isn't given as a value, since it's what is left of large parts that cancel, on which our codes have disagreed.", "By Löwdin's projections, Co's d orbitals hold 7.77 electrons, and dxy + dx²−y² − (dxz + dyz)/2 − dz² is +0.47, with z along the axis of Vzz. These counts move charge from anions to cations, so they compare only between sites with like neighbours, and to about 0.03 electron. A positive imbalance makes Vzz more positive, but uneven p orbitals, which aren't counted, often outweigh it.", "The gradients are those of the magnetic state, whose order, uneven filling of the orbitals or slight distortion can give a site a gradient or an asymmetry that the structure's symmetry forbids. Where it makes a site's atoms differ, the largest is given. Vzz runs from −5.12 to +4.82 at Pd. An NQR line leaves out the hyperfine field of that order, which would split it.", "Where the asymmetry is near 1, Vzz's sign and axis say little.", "The remaining notes are on the crystal's structure and ground state.", "In its magnetic order, a distortion strains the crystal by up to 1.1% and shifts atoms by up to 0.02 Å, which is averaged out in the structure that is given."]}, "run_times": {"this_property": ["r²SCAN+rVV10 single point with electric field gradients, with its SCF unconverged (36 atoms, 64 k-points, spin-polarised): 39 min on 16 vCPUs (Intel Xeon).", "r²SCAN+rVV10 single point with electric field gradients (36 atoms, 64 k-points, spin-polarised): 4.4 min on 16 vCPUs (AMD EPYC).", "r²SCAN+rVV10 single point, with its SCF unconverged (36 atoms, 64 k-points, spin-polarised): 28 min on 16 vCPUs (Intel Xeon).", "r²SCAN+rVV10 single point (36 atoms, 64 k-points, spin-polarised): 26 min on 32 vCPUs (Intel Xeon).", "Together these used 33 vCPU-hours."]}}